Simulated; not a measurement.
{"step": "H2* → 2 H*", "face": "hexagonal MoSi₂(10-11)", "about": "Part of a network of reactions for the thermal atomic layer deposition of MoSi2 on itself. The slab was cut from the crystal at rev-vdW-DF2's lattice (a = 4.612, c = 6.600 Å), and is 6.8 Å thick, with its lowest 45% of atoms held and Si outermost. In rev-vdW-DF2 it had the lowest surface energy, by only 0.7%, of 24 endings of 6 low-index faces that aren't polar, each in its smallest cell, at chemical potentials midway between those of the film's equilibria with its two neighbouring solids. In rev-vdW-DF2's tests of this slab with Cl, CO and an adatom, a finer k-mesh than the energies' moved an energy of adsorption by up to 0.02 eV (1.5%), a wider cell (where the site was the same) by 0.02 eV (1.3%), and more held layers by 0.03 eV (2.0%), where the percentages are of those energies' mean size. The solid MoSi2 of a cycle's reactions is the usual form, against which this one's static energy is +0.028 eV an atom in rev-vdW-DF2. The film is taken to be this form of the crystal, though it may grow in another, or be amorphous.", "method": "Plane-wave PAW DFT in our DFT code. rev-vdW-DF2 made the structures and vibrations, from starts that learned potentials proposed, and r²SCAN+rVV10, optB88-vdW and RPBE are single points on those structures. optB88-vdW is close kin to rev-vdW-DF2, so their agreement shows little, and RPBE has no dispersion, so it binds large fragments too weakly. A star marks what is adsorbed. Each fragment is alone in its cell on a clean face, where a film that grows is crowded and rough. Energies are electronic, with no zero-point energy unless they say so. The slab is Mo18Si42, with its lowest 27 atoms held, in a cell of 1.07 nm² by 22.5 Å, with a dipole correction. Its k-mesh is 2×2 shifted for structures and 3×3 for energies, which are extrapolated from a Gaussian smearing of 0.2 eV. Each energy had a search for lower electronic states. rev-vdW-DF2's also tested for a magnet, and the other methods have spin only where it found one. Wavenumbers are with the slab held still, so by the reduced mass the stretch of a bond to one of its atoms is too low, by up to about half where that atom is much the lighter. Reactants and products are each at their lowest found, and apart, from runs that aren't among those timed here. For a metal complex that any cycle doses, a whole silane, H2, O2, O3 and N2O, that is only among the forms in which it lands from the gas. Free molecules and solids were relaxed in rev-vdW-DF2 too, in cells and meshes of their own, and each method has one cutoff for them and the slab. Atoms count as bonded within 1.22 times the sum of their covalent radii plus 0.1 Å, and hollows of different stacking aren't told apart.", "search": "The learned potential PET-MAD began 18 scans and 40 guesses with the bonds half made, and refined the lowest, which it also tried at 24 other places. Another learned potential climbed from 32 copies of the lowest tops. DFT tried 4 of the lowest paths, and a lower one may exist. Moves between sites and conformers are taken to be faster than the step. One calculator jumped between all these structures, which is the likely cause of any warning on its trajectory's energy.", "known_errors": ["Against 15 barriers of small molecules on Ru, Rh, Ir and NiAl, derived from measurements (three are those of functionals that match molecular beams, one of them RPBE), the mean absolute error was 0.41 eV (46% of the mean size) in rev-vdW-DF2, 0.50 (55%) in r²SCAN+rVV10, 0.35 (39%) in optB88-vdW and 0.16 (18%) in RPBE. On average rev-vdW-DF2 put the 7 from the gas 0.56 eV (77%) too low, the 5 splittings on the surface 0.29 eV (31%) too low and the 3 recombinations 0.28 eV (22%) too high. In rev-vdW-DF2, 29 differences between them of over 0.2 eV (0.87 on average) were 58% off, and 86% had the right sign. So rev-vdW-DF2 missed our pass mark (0.2 eV and 25%, with differences under 50% off and 85% right in sign). RPBE met it. Trends between faces are barely tested. No measured case had a halogen, a precursor or a large ligand, or was on Mo or a silicide.", "A random 162 steps were searched again on PET-MAD alone, about three times as hard and from another seed. In rev-vdW-DF2 its top was over 0.1 eV lower (about 14% of a typical barrier) in 24, and that much higher in 11. Only 10 of the lower ones were converged saddles that lead to the products, and those were at most 0.5 eV lower.", "As a test of the program alone, VASP made r²SCAN+rVV10 single points on the same structures for 1099 steps of smaller fragments without spin. Its barriers differed from our DFT code's by a mean 0.004 eV (0.6% of their mean size), and by at most 0.03."], "outcome": "The top is a saddle that was converged on DFT's forces, with a negative curvature along its mode. DFT relaxations from its two sides gave the structures before and after it. Those could stop at 0.05 eV/Å, so either may be a shelf and no true minimum.", "reaction_energy_eV": {"rev-vdW-DF2": -0.83, "r²SCAN+rVV10": -1.06, "optB88-vdW": -0.79, "signs": "agree"}, "in_rev-vdW-DF2": {"apart": {"H2*": "no bond to the slab", "H*": "H to 1 Mo and 1 Si"}, "along_the_path": {"before": {"eV_against_the_top_on_the_structures_mesh": -0.72, "parting_H1–H2_Å": 0.75, "bonded": "no bond to the slab"}, "top": {"eV_against_the_top_on_the_structures_mesh": 0.0, "parting_H1–H2_Å": 0.98, "bonded": "H to 1 Si (×2)"}, "after": {"eV_against_the_top_on_the_structures_mesh": -0.86, "parting_H1–H2_Å": 2.31, "bonded": "H to 2 Si; H to 1 Si"}}, "at_the_top": {"bonds_to_the_slab_Å": {"H1–Si(s)": [1.82], "H2–Si(s)": [1.73]}, "own_bonds_Å": {"H1–H2": 0.98}, "bader_charge_e": -0.35, "bader_charges_e": {"H1": -0.08, "H2": -0.27}, "work_function_eV": {"clean": 5.07, "with_it": 4.99}, "largest_move_of_a_slab_atom_Å": 0.11, "wavenumbers_cm-1": "968i 417 565 788 1196 1463", "structure_Å": "H1 0.00 0.00 1.11; H2 -0.42 0.89 1.03; Si(s) 0.09 -1.47 0.03; Si(s) -1.10 1.09 -0.55"}}, "run_times": ["a search for a fragment's poses with the learned potential PET-MAD (62 atoms): 110 s on 16 vCPUs (AMD EPYC).", "a search for a step's saddles with the learned potential PET-MAD (62 atoms): 1,129 s on 16 vCPUs (AMD EPYC).", "rev-vdW-DF2 search for a saddle and its ends in our DFT code, with the learned potential PET-MAD choosing the steps, 2 runs (62 atoms): 209 to 484 s each on 16 vCPUs (AMD EPYC).", "rev-vdW-DF2 relaxation of a slab in our DFT code (60 atoms): 35 s on 16 vCPUs (Intel Xeon).", "rev-vdW-DF2 single point on a slab in our DFT code, with a search for lower electronic states, 3 runs (60 to 62 atoms): 17 to 388 s each on 16 vCPUs (AMD EPYC, Intel Xeon).", "r²SCAN+rVV10 single point on a slab in our DFT code, with a search for lower electronic states, 2 runs (60 to 62 atoms): 57 to 61 s each on 16 vCPUs (AMD EPYC).", "optB88-vdW single point on a slab in our DFT code, with a search for lower electronic states, 2 runs (60 to 62 atoms): 36 to 101 s each on 16 vCPUs (AMD EPYC, Intel Xeon).", "RPBE single point on a slab in our DFT code, with a search for lower electronic states, 2 runs (60 to 62 atoms): 34 to 52 s each on 16 vCPUs (Intel Xeon).", "searches for saddles and their ends with a learned potential, and not DFT (62 atoms): 21 s on one shared H100.", "rev-vdW-DF2 force constants of an adsorbate by finite differences in our DFT code (62 atoms): 344 s on 16 vCPUs (Intel Xeon)."]}